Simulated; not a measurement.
{"property": "charge levels of a point defect", "host": "Hf₀.₅Zr₀.₅O₂ in hafnia's polar orthorhombic form, with Hf and Zr in alternate (001) planes", "formula": "HfZrO4", "space_group": "Pc", "defect": "W on a site of Hf", "symbol": "W_Hf", "method": "The defects' values and the gaps are calculated by DFT, and not measured. The main ones are the hybrid HSE06's, with PBE0's and r²SCAN's beside them where those were obtained. The program is the DFT code, a plane-wave PAW code, at 420 eV, with one mean-value k-point in each supercell. In every functional the cell is held at r²SCAN's lattice, and the host's sites and the distances between them are r²SCAN's. At each charge r²SCAN relaxed many starts in the small cell (sites, bonds made or broken, spins and random moves), and the best of those in the main cell. HSE06 then relaxed the best few at the charges that might be stable, with further starts where a carrier might settle on one atom. PBE0, whose gap is wider, relaxed HSE06's lowest states again. Charged cells have Kumagai and Oba's correction (Phys. Rev. B 89, 195205), by our own code, with the static permittivity. Band edges are the perfect crystal's in the same functional, a hybrid's from a coarse mesh plus r²SCAN's change to a fine one, and they aren't shifted to the measured gap. As a check of the size, r²SCAN's lowest structures were relaxed again in the large cell. There is no spin–orbit coupling, dispersion term or vibrational energy. Each run's spin is collinear and fixed. Open shells with no net spin were tried only on dangling bonds in a covalent crystal, or where some moments had turned over by themselves. Holes on separate anions were mostly tried only with parallel spins, so their net spin is undecided.", "known_error": "Against 60 measured levels of pairs, most of them in Si and none a deep one in an oxide, this method's HSE06 missed by 0.09 eV on average and by at most 0.42, so close levels or spins may be in the wrong order, and 14 of the 60 came out metastable or at or beyond a band's edge. Against 18 measured binding energies HSE06 missed by 0.21 eV on average and by at most 0.74, nearly always binding too strongly. Other functionals' values weren't checked against measurements. Levels in wide-gap oxides and nitrides are probably less sure, since they move with the share of exact exchange. The large cell moved about 95% of r²SCAN's levels and bindings by 0.09 eV or less, though it tends to move a layered host's further. Searching 61 defects again, with three times the random moves, found a lower state in HSE06 for 5 of them, by 0.2 to 0.5 eV, and at 7 of 183 stable charges.", "definitions": "Each charge has the lowest sites, shape and spin that were found for it, so a level may join states on unlike sites. Levels are thermodynamic. Stable charges, structures and unlabelled values are HSE06's. A level at or just beyond an edge is of a localised state, and may lie inside the real gap, above all where HSE06's is too narrow. Another functional's values are for the same charges, from its own valence band, and may lie outside its own gap. They're left out where no such state was obtained in it, or its lowest isn't counted. A state isn't counted if a carrier has over 30% of its weight spread on the far half of the atoms, so shallow, hydrogen-like levels are missing, and such a donor or acceptor shows as charged across the gap. Nor is one in which the host breaks down at an extreme charge, by joining its anions with more holes than the parts bring or by further atoms leaving their sites, though most that have a milder charge's shape do count, as do most pairs with v_O at +2. Such states weren't searched in full. A state's energy is its cell's less the perfect cell's, with its electrons exchanged at the valence band's top and no reservoir for its atoms. Its nearest atoms are in Å from its middle. An atom's moment is the spin in its share of the cell, which can be a neighbour's dangling bond's. A small v is a vacancy.", "notes_with_values_in_HSE06_unless_they_name_another_method": ["At charges of +5 and above the search is much less sure in this polar host. In HSE06, like defects in polar HfO₂ and Hf₀.₅Zr₀.₅O₂ differed there by up to 2 eV.", "Some of these results are doubtful; see the notes after them."], "band_gap_eV": {"HSE06": 5.58, "PBE0": 6.35, "r2SCAN": 4.47}, "stable_charges_in_HSE06": [2, 1, 0, -1, -3, -4, -6], "charge_transition_levels": [{"transition": "(+2/+1)", "above_valence_band_eV": {"HSE06": 3.06, "PBE0": 3.44, "r2SCAN": 2.46, "r2SCAN_in_the_large_cell": 2.46}, "below_conduction_band_in_HSE06_eV": 2.53}, {"transition": "(+1/0)", "above_valence_band_eV": {"HSE06": 3.43, "PBE0": 3.82, "r2SCAN": 2.77, "r2SCAN_in_the_large_cell": 2.77}, "below_conduction_band_in_HSE06_eV": 2.15}, {"transition": "(0/-1)", "above_valence_band_eV": {"HSE06": 4.73, "PBE0": 5.13, "r2SCAN": 4.02, "r2SCAN_in_the_large_cell": 4.02}, "below_conduction_band_in_HSE06_eV": 0.86}, {"transition": "(-1/-3)", "above_valence_band_eV": {"HSE06": 5.02, "PBE0": 5.42, "r2SCAN": 4.14, "r2SCAN_in_the_large_cell": 4.13}, "below_conduction_band_in_HSE06_eV": 0.57}, {"transition": "(-3/-4)", "above_valence_band_eV": {"HSE06": 5.36, "PBE0": 5.76, "r2SCAN": 4.55, "r2SCAN_in_the_large_cell": 4.59}, "below_conduction_band_in_HSE06_eV": 0.22}, {"transition": "(-4/-6)", "above_valence_band_eV": {"HSE06": 5.54, "PBE0": 5.96, "r2SCAN": 4.73, "r2SCAN_in_the_large_cell": 4.76}, "below_conduction_band_in_HSE06_eV": 0.04}], "levels_of_metastable_charges_between": [{"transition": "(-1/-2)", "above_valence_band_eV": {"HSE06": 5.04, "PBE0": 5.44, "r2SCAN": 4.15, "r2SCAN_in_the_large_cell": 4.12}, "below_conduction_band_in_HSE06_eV": 0.54}, {"transition": "(-2/-3)", "above_valence_band_eV": {"HSE06": 4.99, "PBE0": 5.39, "r2SCAN": 4.12, "r2SCAN_in_the_large_cell": 4.14}, "below_conduction_band_in_HSE06_eV": 0.59}, {"transition": "(-5/-6)", "above_valence_band_eV": {"HSE06": 5.44, "PBE0": 5.86, "r2SCAN": 4.67, "r2SCAN_in_the_large_cell": 4.71}, "below_conduction_band_in_HSE06_eV": 0.14}], "states": [{"method": "HSE06", "charge": 2, "stable_for_fermi_levels_eV": [0.0, 3.06], "net_spin_μB": 0, "structure": "One W lies on a 7-fold site of Hf, with 7 O at 1.81 to 2.19 Å.", "energy_eV": {"HSE06": 5335.593}, "of_which_Kumagai_Oba_correction_eV": 0.155, "nearest_atoms": ["W 0.00 0.00 0.00", "O -0.82 1.48 -0.63", "O 0.90 -1.23 -1.19", "O -1.24 -0.93 1.19", "O 0.45 0.96 1.66", "O 1.67 0.95 -0.61", "O -1.56 -0.92 -1.21", "O 1.26 -1.30 1.23"]}, {"method": "HSE06", "charge": 1, "stable_for_fermi_levels_eV": [3.06, 3.43], "net_spin_μB": 1, "structure": "One W lies on a 7-fold site of Hf, with 7 O at 1.93 to 2.21 Å. Its largest moments, in μB, are 0.74 on W.", "energy_eV": {"HSE06": 5338.651}, "of_which_Kumagai_Oba_correction_eV": 0.009, "nearest_atoms": ["W 0.00 0.00 0.00", "O -0.91 -1.54 -0.72", "O 0.44 -0.94 1.67", "O 0.94 1.27 -1.23", "O 1.64 -0.97 -0.68", "O -1.35 0.94 1.24", "O 1.20 1.36 1.23", "O -1.57 0.95 -1.22"]}, {"method": "HSE06", "charge": 0, "stable_for_fermi_levels_eV": [3.43, 4.73], "net_spin_μB": 2, "structure": "One W lies on a 7-fold site of Hf, with 7 O at 2.03 to 2.26 Å. Its largest moments, in μB, are 1.49 on W.", "energy_eV": {"HSE06": 5342.085}, "of_which_Kumagai_Oba_correction_eV": 0, "nearest_atoms": ["W 0.00 0.00 0.00", "O 0.49 -1.03 1.68", "O -0.94 -1.66 -0.73", "O 1.00 1.32 -1.26", "O -1.42 0.94 1.22", "O 1.66 -1.05 -0.78", "O 1.19 1.33 1.23", "O -1.59 0.95 -1.29"]}, {"method": "HSE06", "charge": -1, "stable_for_fermi_levels_eV": [4.73, 5.02], "net_spin_μB": 3, "structure": "One W lies 0.31 Å from a 7-fold site of Hf, with 6 O at 2.06 to 2.21 Å. Its largest moments, in μB, are 2.16 on W, 0.12 on O, 0.11 on O and 0.10 on O.", "energy_eV": {"HSE06": 5346.811}, "of_which_Kumagai_Oba_correction_eV": 0.138, "nearest_atoms": ["W 0.00 0.00 0.00", "O 0.25 0.91 1.83", "O 1.55 0.99 -0.97", "O 1.04 -1.47 1.11", "O -1.09 1.59 -0.90", "O -1.59 -1.06 1.03", "O 0.83 -1.44 -1.46", "O -1.96 -1.22 -1.57"], "next_state_found": {"method": "HSE06", "higher_by_eV": {"HSE06": 0.42}, "net_spin_μB": 1, "structure": "One W lies on a 7-fold site of Hf, with 7 O at 2.00 to 2.57 Å. Its largest moments, in μB, are 0.95 on W."}}, {"method": "HSE06", "charge": -2, "stable_for_fermi_levels_eV": null, "net_spin_μB": 2, "structure": "One W lies 0.51 Å from a 7-fold site of Hf, with 6 O at 2.07 to 2.27 Å and 1 Zr at 2.87 Å. Its largest moments, in μB, are 1.58 on W and -0.10 on Zr.", "energy_eV": {"HSE06": 5351.852}, "of_which_Kumagai_Oba_correction_eV": 0.41}, {"method": "HSE06", "charge": -3, "stable_for_fermi_levels_eV": [5.02, 5.36], "net_spin_μB": 1, "structure": "One W lies 0.71 Å from a 7-fold site of Hf, with 5 O at 2.04 to 2.31 Å and 1 Zr at 2.92 Å. Of the host's other atoms, these have drawn together: O–Hf from 3.45 to 2.62 Å. Its largest moments, in μB, are 0.85 on W.", "energy_eV": {"HSE06": 5356.845}, "of_which_Kumagai_Oba_correction_eV": 0.779, "nearest_atoms": ["W 0.00 0.00 0.00", "O 1.28 0.64 -1.44", "O -0.01 0.21 2.04", "O -1.21 1.19 -1.22", "O 0.91 -1.81 0.80", "O -1.70 -1.36 0.77", "O 0.87 -1.93 -1.83", "Zr 1.96 -0.45 2.11"]}, {"method": "HSE06", "charge": -4, "stable_for_fermi_levels_eV": [5.36, 5.54], "net_spin_μB": 0, "structure": "One W lies 0.74 Å from a 7-fold site of Hf, with 5 O at 2.02 to 2.39 Å and 1 Hf at 2.91 Å. Of the host's other atoms, these have drawn together: O–Hf from 3.45 to 2.69 Å.", "energy_eV": {"HSE06": 5362.205}, "of_which_Kumagai_Oba_correction_eV": 1.24, "nearest_atoms": ["W 0.00 0.00 0.00", "O 0.05 0.14 2.02", "O -1.10 0.90 -1.45", "O 1.36 0.56 -1.48", "O 0.91 -1.88 0.79", "O -1.74 -1.43 0.82", "O 0.90 -2.01 -1.81", "Hf 2.18 1.92 -0.23", "Zr 2.01 -0.54 2.10"], "next_state_found": {"method": "HSE06", "higher_by_eV": {"HSE06": 0.11}, "net_spin_μB": 0, "structure": "One W lies 0.83 Å from a 7-fold site of Hf, with 5 O at 2.03 to 2.45 Å, 1 Hf at 2.83 Å and 2 Zr at 2.87 to 2.92 Å. Of the host's other atoms, these have drawn together: O–Hf from 3.45 to 2.57 Å."}}, {"method": "HSE06", "charge": -5, "stable_for_fermi_levels_eV": null, "net_spin_μB": 1, "structure": "One W lies 0.87 Å from a 7-fold site of Hf, with 5 O at 2.06 to 2.45 Å, 1 Hf at 2.83 Å and 1 Zr at 2.85 Å. Of the host's other atoms, these have drawn together: Zr–O from 3.53 to 2.88 Å and O–Hf from 3.45 to 2.52 Å. Its largest moments, in μB, are 0.75 on W.", "energy_eV": {"HSE06": 5367.852}, "of_which_Kumagai_Oba_correction_eV": 1.841}, {"method": "HSE06", "charge": -6, "stable_for_fermi_levels_eV": [5.54, 5.58], "net_spin_μB": 0, "structure": "One W lies 0.99 Å from a 7-fold site of Hf, with 4 O at 2.04 to 2.54 Å, 1 Zr at 2.79 Å and 2 Hf at 2.81 to 2.83 Å. Of the host's other atoms, these have drawn together: O–Zr from 3.23 to 2.23 Å, Zr–O from 3.23 to 2.20 Å and O–Hf from 3.45 to 2.72 Å.", "energy_eV": {"HSE06": 5373.291}, "of_which_Kumagai_Oba_correction_eV": 2.539, "nearest_atoms": ["W 0.00 0.00 0.00", "O 0.18 -0.24 2.02", "O 1.33 0.38 -1.58", "O -1.34 0.14 -1.63", "O -1.61 -1.78 0.83", "Zr -0.38 1.73 2.16", "Hf -2.33 1.55 -0.23", "O 1.14 -2.41 0.89", "Hf 2.31 1.63 -0.19"], "next_state_found": {"method": "HSE06", "higher_by_eV": {"HSE06": 0.43}, "net_spin_μB": 0, "structure": "One W lies between the sites, with 3 O at 1.98 to 2.11 Å, 1 Zr at 2.76 Å and 1 Hf at 2.83 Å. A 7-fold site of Hf is empty, 1.06 Å from the W. Of the host's other atoms, these have drawn together: Zr–O from 3.23 to 2.22 Å and Zr–O from 3.45 to 2.57 Å. Of the host's other atoms, these have drawn apart: Zr–O from 2.26 to 2.97 Å."}}, {"method": "HSE06", "charge": -7, "stable_for_fermi_levels_eV": null, "net_spin_μB": 1, "structure": "One W lies 0.97 Å from a 7-fold site of Hf, with 4 O at 2.05 to 2.44 Å, 1 Zr at 2.78 Å and 2 Hf at 2.81 to 2.87 Å. Of the host's other atoms, these have drawn together: Zr–O from 3.23 to 2.23 Å, Zr–O from 3.23 to 2.20 Å, O–Hf from 3.45 to 2.61 Å and O–Hf from 3.45 to 2.63 Å. Its largest moments, in μB, are 0.39 on Zr and 0.16 on Hf.", "energy_eV": {"HSE06": 5379.158}, "of_which_Kumagai_Oba_correction_eV": 3.296}, {"method": "HSE06", "charge": -8, "stable_for_fermi_levels_eV": null, "net_spin_μB": 0, "structure": "One W lies 0.94 Å from a 7-fold site of Hf, with 4 O at 2.05 to 2.41 Å, 1 Zr at 2.78 Å and 2 Hf at 2.82 to 2.90 Å. Of the host's other atoms, these have drawn together: Zr–O from 3.23 to 2.23 Å, Zr–O from 3.23 to 2.19 Å, O–Zr from 3.23 to 2.38 Å, O–Hf from 3.45 to 2.64 Å and O–Hf from 3.45 to 2.69 Å.", "energy_eV": {"HSE06": 5384.819}, "of_which_Kumagai_Oba_correction_eV": 4.052}], "search": {"charges_tried": [-8, -7, -6, -5, -4, -3, -2, -1, 0, 1, 2, 3], "r2SCAN_relaxations_in_the_small_cell": 717, "r2SCAN_relaxations_in_the_main_cell": 79, "HSE06_relaxations": 31}, "host_crystal": {"lattice": "relaxed in r²SCAN", "primitive_cell_Å": ["0.0000 5.0513 0.0000", "-0.0078 0.0000 5.0786", "5.2656 0.0000 -0.0080"], "atoms_Å": ["Hf 0.1747 1.1744 0.0010", "Zr 5.1052 3.8692 2.5347", "Zr 2.4724 1.1821 2.5387", "Hf 2.8075 3.8769 -0.0031", "O 0.6838 2.1651 1.8207", "O 4.5383 2.8609 4.3656", "O 1.9054 2.1904 4.3696", "O 3.3166 2.8862 1.8166", "O 1.2180 4.8622 3.8199", "O 4.0558 0.1906 1.2611", "O 1.4230 4.8608 1.2651", "O 3.8508 0.1891 3.8159"], "static_permittivity_in_r2SCAN_xx_yy_zz": [20.5, 25.8, 24.5], "supercells": {"small": {"atoms": 96, "nearest_image_Å": 10.5}, "main": {"atoms": 144, "nearest_image_Å": 12.5, "matrix": [[-2, 1, -1], [1, -2, -1], [-1, -2, 1]], "k_point": [0.188, 0.187, -0.25]}, "large": {"atoms": 312, "nearest_image_Å": 16}}}, "notes_on_the_results": {"notes_with_values_in_HSE06_unless_they_name_another_method": ["W_Hf(-3) has more electrons than such parts usually hold, near the conduction band, so some may be the host's own.", "W_Hf(-4) has more electrons than such parts usually hold, near the conduction band, so some may be the host's own.", "W_Hf(-6) has more electrons than such parts usually hold, near the conduction band, so some may be the host's own.", "W_Hf(-6) has a charge correction of 2.5 eV, so its energy is less sure.", "W_Hf(-6) fits a point charge poorly, so its correction may be off by 0.2 eV, by a rough estimate.", "W_Hf(-6) has a state in which atoms of the host have left their sites, which isn't counted, whether the host or a guest holds the further electrons. It would lie under the more positive charges for a Fermi level above 5.34 eV. The state that is given lies 0.41 eV above it.", "In HSE06 the host traps a hole by itself, 0.34 eV from the band's edge, so a further one that a defect holds no more than 0.05 eV deeper isn't counted."]}, "run_times": ["search of many r²SCAN relaxations, four at a time, in the small cell, 12 runs (96 atoms): 973 to 5,462 s each on 16 vCPUs (AMD EPYC).", "r²SCAN relaxation, in the main cell, 80 runs: 72 to 594 s each on 8 vCPUs (AMD EPYC, Intel Xeon).", "HSE06 band edges, in the primitive cell (12 atoms): 27 s on 32 vCPUs (AMD EPYC).", "r²SCAN band edges, in the primitive cell, 2 runs (12 atoms): 9 to 48 s each on 32 vCPUs (AMD EPYC).", "HSE06 relaxation, in the main cell, 32 runs: 7 to 30 s each on one H100.", "r²SCAN relaxation, in the large cell: 78 s on 32 vCPUs (AMD EPYC).", "r²SCAN relaxation, in the large cell, 11 runs: 7 to 18 s each on one H100.", "PBE0 relaxation, in the main cell, 12 runs: 7 to 19 s each on one H100.", "PBE0 band edges, in the primitive cell (12 atoms): 24 s on 32 vCPUs (AMD EPYC)."]}